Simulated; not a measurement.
{"formula": "SbF3", "space_group": "C2/m", "property": "electric field gradients and quadrupole couplings", "method": {"name": "r²SCAN+rVV10", "program": "dft", "known_error": "In our tests on 74 crystals, 83 quadrupole couplings of various elements lay typically 10% from the measured ones, and within 25% four times in five, though small ones can be far off."}, "notes": ["The gradients are for atoms at rest. Vzz is the tensor's principal value of largest size. A coupling is the size of eQVzz/h, for the isotope's tabulated quadrupole moment Q (Stone, IAEA, INDC(NDS)-0833, 2021). A site's number counts its element's sites in the structure's order.", "Spin–orbit coupling is left out, which can move the gradients at and beside Sb. In our tests it moved some heavy elements' by next to nothing, and Bi's in Bi₂Se₃ by over half.", "The remaining notes are on the crystal's structure and ground state.", "The gap of a halide in r²SCAN+rVV10 is typically 25 to 35% too narrow, by our tests."], "values": {"sites": {"Sb": {"Vzz_1e21_V_per_m2": -37.6, "asymmetry": 0.03, "Vzz_axis": "at 32° to its shortest bond (to F)", "isotope": "121Sb", "quadrupole_coupling_size_MHz": 493, "highest_NQR_line_MHz": 148}, "F1": {"Vzz_1e21_V_per_m2": 13.0, "asymmetry": 0.09}, "F2": {"Vzz_1e21_V_per_m2": 9.5, "asymmetry": 0.49}}}, "measured": ["Measured on SbF3 (Ama2): field gradient asymmetry 0.052 (for Sb, at 298 K, by nuclear quadrupole resonance).", "Measured on SbF3 (Ama2): quadrupole coupling 527.1 MHz (for Sb, for ¹²¹Sb, at 298 K, by nuclear quadrupole resonance)."], "structure": {"cell": {"a": 8.146, "b": 7.089, "c": 4.296, "beta": 90.72}, "sites": [["Sb", "4i", 0.2393, 0, 0.4017], ["F", "4i", 0.0859, 0, 0.742], ["F", "8j", 0.137, 0.3162, 0.3221]], "relaxed_in": "r²SCAN+rVV10", "starting_structure": "a calculated one from the Alexandria database"}, "ground_state": {"method": "r²SCAN+rVV10", "program": "dft", "energy_above_hull_meV_per_atom": 38, "magnetic_order": "none"}, "notes_on_the_results": {"notes": ["By Löwdin's projections, Sb's p orbital along the axis of Vzz holds 0.65 electrons, and the two across it 0.41 each on average. These counts move charge from anions to cations, so they compare only between sites with like neighbours, and to about 0.03 electron. In our tests such counts followed large changes of a gradient, but not always those of about 10%.", "The remaining notes are on the crystal's structure and ground state.", "The crystal lies 38 meV per atom above another structure of this formula, a measured one (COD 1527327) in space group Ama2."]}, "run_times": {"this_property": ["r²SCAN+rVV10 single point with electric field gradients (8 atoms, 336 k-points): 18 s on 4 vCPUs (Intel Xeon).", "r²SCAN+rVV10 single point (8 atoms, 336 k-points): 24 s on 4 vCPUs (Intel Xeon).", "Together these used 2.8 vCPU-minutes."]}}